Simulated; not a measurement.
{"formula": "K2PaF6", "space_group": "P-62m", "property": "relaxed structure and formation energy", "method": {"name": "r²SCAN", "program": "dft", "known_error": "On compounds of Pa to Cm in our tests, with or without rVV10, it missed over 50 measured formation enthalpies by 0.07 to 0.08 eV per atom and 147 volumes by 2.2% on average. Its competing phases and elements may have used any of our builds. Put on one zero, their energies agreed within 0.13 meV per atom in nine of ten, but about one magnetic run in fifty ended in another state."}, "notes": ["A learned potential took the relaxation's first steps, and DFT finished it. No distortion of lower symmetry was looked for, except any that an order of spins or orbitals brings, so the crystal may be unstable against one.", "The values with spin–orbit coupling rest on a further run, with no atom moved and the spins started along c. All the others leave it out. With Pa to Cm we haven't tested the coupling's effect on the formation energy against measurement, and it can differ much between functionals and between programs.", "The hull is built from a list of measured and predicted phases of these elements, in the same method. Most of those were relaxed by a learned potential and then loosely by DFT, which in a few left the potential's cell as it was.", "In our tests the cohesive energies of Th to Cm missed by up to 1 eV per atom.", "A label such as F1 counts that element's sites, in the structure's order.", "The formation energy is relative to bcc K, tetragonal Pa and F₂ molecules.", "Few compounds of Pa have been made, so a missing competing phase is likelier than usual.", "A partly filled 5f shell has several states in r²SCAN, and a calculation can end in one that is up to 0.1 eV per atom above the lowest, with another gap and another ranking of the magnetic orders.", "The moments on protactinium are the spins alone, without the orbital moment, which opposes the spin and is usually as large or larger. The real moments on protactinium, and their order, may be quite different, or they may vanish.", "Protactinium has no stable isotope, so this crystal is radioactive.", "With spin–orbit coupling a gap in r²SCAN is usually too narrow, so it needn't be nearer the real one than the gap without.", "r²SCAN can choose the wrong magnetic order, or give one to a crystal that really has none."], "caution": "Some of these results are doubtful; see the notes after them.", "values": {"formation_energy_eV_per_atom": -3.725, "energy_above_hull_meV_per_atom": 0, "cohesive_energy_eV_per_atom": 5.21, "band_gap_eV": 0.84, "gap_is_direct": true, "least_direct_gap_eV": 0.84, "density_g_per_cm3": 5.03, "volume_Å3_per_atom": 15.51, "magnetic_order": "antiferromagnetic", "kind_of_order_is_decided_in_this_method": true, "net_moment_μB_per_formula_unit": 0.0, "formation_energy_with_spin_orbit_eV_per_atom": -3.724, "band_gap_with_spin_orbit_eV": 0.67, "dimensions_of_bonding": 3, "is_polar": false, "nearest_neighbours_Å": {"Pa–F": 2.27, "K–F": 2.59}, "neighbours": {"K": "9 F (3 at 2.59 and 6 at 2.85 Å)", "Pa": "9 F (3 at 2.27 and 6 at 2.40 Å)", "F1": "2 Pa at 2.40 Å and 2 K at 2.59 Å", "F2": "1 Pa at 2.27 Å and 4 K at 2.85 Å"}, "shortest_distances_of_other_pairs_Å": {"K–K": 3.74, "Pa–Pa": 3.74}, "lowest_mixture_of_other_formulas": [{"formula": "K7Pa6F31", "space_group": "R3", "share_of_atoms": 0.638, "formation_energy_eV_per_atom": -3.875, "structure_is_by_analogy": true}, {"formula": "K5PaF9", "space_group": "Cmc2_1", "share_of_atoms": 0.362, "formation_energy_eV_per_atom": -3.414, "structure_is_by_analogy": true}], "energy_above_that_mixture_meV_per_atom": -17}, "structure": {"cell": {"a": 6.565, "c": 3.741}, "sites": [["K", "2c", "1/3", "2/3", 0], ["Pa", "1b", 0, 0, 0.5], ["F", "3f", 0.23, 0, 0], ["F", "3g", 0.6537, 0, 0.5]], "relaxed_in": "r²SCAN", "before_relaxation": {"source": "a calculated one from the Open Quantum Materials Database", "space_group": "P-62m", "cell": {"a": 6.427, "c": 3.632}, "sites": [["K", "2c", "1/3", "2/3", 0], ["Pa", "1b", 0, 0, 0.5], ["F", "3f", 0.2374, 0, 0], ["F", "3g", 0.6467, 0, 0.5]]}}, "notes_on_the_results": {"notes": ["Through its 9 F, Pa shares faces with 2 Pa. That count leaves out K.", "Another structure of this formula, one built by analogy with a form of K₂UF₆, in space group Immm, lies 2 meV per atom below the crystal, which counts as a tie, and its volume is about 12% larger.", "The relaxed crystal is itself among the listed phases, one built by analogy with a form of K₂ThF₆.", "Its gap is called direct or indirect in the zone of the magnetic cell, which is 4 times as large as the crystal's primitive cell and folds its bands. r²SCAN puts the filled 5f levels of protactinium too high and the empty ones too low, so the real gap may be much wider than r²SCAN's, as it was by 1.5 to 2 eV in our tests of three dioxides.", "Its band edges weren't searched for again with spin–orbit coupling, so its gap with that may be too wide."]}, "run_times": {"relaxation_and_ground_state": ["The learned potential PET-MAD, first guess at the structure, which DFT may not use (9 atoms): 16 s on 4 vCPUs (AMD EPYC).", "r²SCAN single point, 8 runs (spin-polarised): from 30 s (9 atoms, 128 k-points, light settings) to 1.8 min (18 atoms, 56 k-points, light settings) on 4 vCPUs (Intel Xeon), summing to 7.6 min.", "r²SCAN relaxation (9 atoms, 200 k-points, spin-polarised, 6 steps): 47 s on 16 vCPUs (Intel Xeon).", "r²SCAN single point, 2 runs (light settings): 6 s (9 atoms, 112 k-points) and 37 s (36 atoms, 32 k-points, spin-polarised) on 4 vCPUs (Intel Xeon).", "r²SCAN single point, 4 runs (36 atoms, spin-polarised): from 27 s (32 k-points, light settings) to 2.1 min (144 k-points) on 16 vCPUs (Intel Xeon), summing to 5.0 min.", "r²SCAN relaxation, 2 runs (36 atoms, spin-polarised): 44 s (36 k-points, 5 steps) and 1.9 min (50 k-points, 4 steps) on 16 vCPUs (Intel Xeon).", "r²SCAN single point with band energies, 3 runs (36 atoms, spin-polarised): from 54 s (24 k-points, bands at 10 k-points) to 4.7 min (144 k-points, bands at 80 k-points) on 16 vCPUs (Intel Xeon), summing to 9.5 min.", "r²SCAN+SOC single point with band energies (36 atoms, 24 k-points, bands at 10 k-points): 97 s on 16 vCPUs (Intel Xeon).", "Together these used 5.8 vCPU-hours."]}}